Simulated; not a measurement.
{"formula": "SrNiZn11", "space_group": "C2/m", "property": "orbital make-up of the electronic states", "method": {"name": "r²SCAN, with Löwdin's projections of the states", "program": "our DFT code", "known_error": "In our tests on 61 crystals, our DFT code and VASP agreed within 0.05 eV on a centre and 1 point on a share nine times in ten, but another choice of orbitals often changes a share by 10 to 60% of itself, and typically moves a centre by 0.1 eV, or by 0.3 for an early metal's d and 0.7 for a metal's p."}, "notes": ["Our DFT code projects the states on free atoms' orbitals, made orthogonal by Löwdin's method, and our own script averages over energy, so counts and shares are approximate.", "A shell's centre is the mean energy of the middle 80% of its filled states, over all its element's atoms, and its marks are the means around their 10% and 90% points. Its count includes its share of the bonds, so a formally empty shell has one too.", "In our tests against measurement (in arXiv:1505.05245 and arXiv:2007.11150), r²SCAN put the d states of Zn and Cd 1.6 to 3.2 eV too high.", "Energies are from the Fermi level, and states are counted down to −12 eV, or −17 for Zn 3d. A shell may have gaps between its marks, so its centre is a mean and needn't be a level. Weight in a distant band can pull a mark far out, and the centre too.", "Densities of states are of both spins, and are converged to about 5%, except beside narrow peaks and in dips. Those at the Fermi level are averaged over about 0.1 eV, so beside a steep edge they take in its tail.", "The empty d shell of Sr is projected on for the shares, and not for the counts.", "The d shell of Sr is wide enough to take in part of the neighbours' states, so its weight at the Fermi level can be too high."], "caution": "Some of these results are doubtful; see the notes after them.", "structure": {"cell": {"a": 4.999, "b": 12.623, "c": 6.81, "beta": 111.09}, "sites": [["Sr", "2a", 0, 0, 0], ["Ni", "2d", 0, 0.5, 0.5], ["Zn", "2c", 0, 0, 0.5], ["Zn", "4e", 0.25, 0.25, 0], ["Zn", "8j", 0.1089, 0.3876, 0.2337], ["Zn", "8j", 0.1937, 0.1739, 0.3612]], "relaxed_in": "r²SCAN", "starting_structure": "a calculated one from the Alexandria database"}, "values": {"filled_shells": {"Ni 3d": {"electrons_per_atom": 9.1, "centre_eV": -1.8, "lower_mark_eV": -2.9, "upper_mark_eV": -0.9}, "Zn 3d": {"electrons_per_atom": 10.0, "centre_eV": -7.64, "lower_mark_eV": -8.3, "upper_mark_eV": -7.1}}, "states_at_the_fermi_level_per_eV_per_atom": 0.39, "mean_states_per_eV_per_atom_in_ranges_from_the_fermi_level": {"−1.5 to 0 eV": 0.43, "−0.3 to 0 eV": 0.39, "0 to 0.3 eV": 0.36, "0 to 1.5 eV": 0.25}, "shares_at_the_fermi_level_percent": {"Sr 4d": 21, "Ni 3d": 15, "Zn 3d": 2, "the rest": 62}, "states_at_the_fermi_level_per_eV_per_atom_of_its_element": {"Sr 4d": 1.05, "Ni 3d": 0.76, "Zn 3d": 0.009}}, "ground_state": {"method": "r²SCAN", "program": "our DFT code", "energy_above_hull_meV_per_atom": 67, "magnetic_order": "none"}, "notes_on_the_results": {"notes": ["Within 1.5 eV of the Fermi level the density of states, per eV and atom and averaged over about 0.1 eV, is highest (0.56) at −1.20 eV. It stays above half of that from −2.98 to +0.33 eV, which reaches beyond those 1.5 eV. Within 1.5 eV of the Fermi level it is lowest (0.21) at +1.45 eV.", "The rest of the states lies in shells that aren't named, such as most elements' outer s, or in no orbital, as between the atoms. At the Fermi level it is so large that the named shells are a poor description. Most metals' empty p shells aren't projected on, so their neighbours' counts and shares take in part of that weight."]}, "run_times": {"this_property": ["Our DFT code, r²SCAN single point with density of states, 2 runs (13 atoms, 384 k-points, 2,475-point k-mesh for the density of states): 1.7 to 1.9 min each on 16 vCPUs (Intel Xeon).", "Of these, the runs added for the analysis of the shells (methods run: r²SCAN) used 31 vCPU-minutes.", "Of these, the runs added for the analysis of the Fermi level (methods run: r²SCAN) used 27 vCPU-minutes.", "A calculation may also rest on runs that weren't added for it."]}}